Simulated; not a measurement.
{"formula": "ZrTeS2", "space_group": "P2_1/m", "property": "orbital make-up of the electronic states", "method": {"name": "r²SCAN+rVV10, with Löwdin's projections of the states", "program": "our DFT code", "known_error": "In our tests on 61 crystals, our DFT code and VASP agreed within 0.05 eV on a centre and 1 point on a share nine times in ten, but another choice of orbitals often changes a share by 10 to 60% of itself, and typically moves a centre by 0.1 eV, or by 0.3 for an early metal's d and 0.7 for a metal's p."}, "notes": ["Our DFT code projects the states on free atoms' orbitals, made orthogonal by Löwdin's method, and our own script averages over energy, so counts and shares are approximate.", "A shell's centre is the mean energy of the middle 80% of its filled states, over all its element's atoms, and its marks are the means around their 10% and 90% points. Its count includes its share of the bonds, so a formally empty shell has one too.", "Energies are from the valence-band top, and states are counted down to −17 eV. A shell may have gaps between its marks, so its centre is a mean and needn't be a level. Weight in a distant band can pull a mark far out, and the centre too.", "The shares of the highest filled and the lowest empty state are means over any states that are degenerate with them. Those within 0.3 eV can differ, since a flatter band nearby can outweigh that state.", "The rest of the states lies in shells that aren't named, such as most elements' outer s, or in no orbital, as between the atoms. Most metals' empty p shells aren't projected on, so their neighbours' counts and shares take in part of that weight.", "These states are calculated without spin–orbit coupling, which would split Te 5p."], "caution": "The crystal's structure or ground state is in some doubt; see the notes after the results.", "values": {"filled_shells": {"Zr 4d": {"electrons_per_atom": 2.7, "centre_eV": null, "lower_mark_eV": null, "upper_mark_eV": -1.1}, "Te 5s": {"electrons_per_atom": 1.9, "centre_eV": -10.95, "lower_mark_eV": -14.3, "upper_mark_eV": -5.8}, "Te 5p": {"electrons_per_atom": 4.0, "centre_eV": -2.87, "lower_mark_eV": -6.7, "upper_mark_eV": -0.9}, "S 3p": {"electrons_per_atom": 4.6, "centre_eV": -3.53, "lower_mark_eV": -5.7, "upper_mark_eV": -1.6}}, "shares_within_0.3_eV_of_the_valence_band_top_percent": {"Te 5p": 62, "Zr 4d": 23, "S 3p": 12, "the rest": 2}, "shares_within_0.3_eV_of_the_conduction_band_bottom_percent": {"Te 5p": 49, "Zr 4d": 19, "S 3p": 19, "Te 5s": 1, "the rest": 13}, "shares_of_the_highest_filled_state_percent": {"Te 5p": 60, "Zr 4d": 26, "S 3p": 12, "the rest": 2}, "shares_of_the_lowest_empty_state_percent": {"Te 5p": 54, "S 3p": 17, "Zr 4d": 14, "Te 5s": 1, "the rest": 14}}, "structure": {"cell": {"a": 5.141, "b": 3.771, "c": 9.831, "beta": 101.83}, "sites": [["Zr", "2e", 0.1925, 0.25, 0.356], ["Te", "2e", 0.6502, 0.25, 0.8487], ["S", "2e", 0.0954, 0.25, 0.7888], ["S", "2e", 0.7281, 0.25, 0.4548]], "relaxed_in": "r²SCAN+rVV10", "starting_structure": "a calculated one from the Open Quantum Materials Database"}, "ground_state": {"method": "r²SCAN+rVV10", "program": "our DFT code", "energy_above_hull_meV_per_atom": 68, "magnetic_order": "none"}, "notes_on_the_results": {"notes": ["Part of Zr 4d lies far down, among the s bands, which pull its lower mark down to −10.2 eV, and can pull its centre too, which comes out at −3.59 eV, so neither is given as a value.", "The remaining notes are on the crystal's structure and ground state.", "In r²SCAN+rVV10, a gap as narrow as this crystal's is often half the real one, or less."]}, "run_times": {"this_property": ["Our DFT code, r²SCAN+rVV10 single point with density of states (8 atoms, 144 k-points, 990-point k-mesh for the density of states): 10 s on 16 vCPUs (AMD EPYC)."]}}